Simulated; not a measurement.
{"formula": "KTl2UCl8", "space_group": "P2/m", "property": "magnetic ordering temperature, exchange couplings and magnons", "method": {"name": "r²SCAN+rVV10 fit to collinear orders' energies, with a classical Monte Carlo", "program": "The DFT code and UppASD 6.0.2", "known_error": "Our tests had too few crystals with such spins to give its error."}, "notes": ["These values belong to the calculated collinear order, which may well not be the real one, and another order would have others.", "The couplings are from the energies of collinear orders, with the relaxed crystal held. 14 runs were made, in cells of up to 24 atoms. The k-meshes have 12 to 18 points.", "The Curie–Weiss temperature is much rougher than an ordering temperature, and can have the wrong sign where couplings compete.", "With the same couplings, quantum spins S would have mean-field and Curie–Weiss temperatures (S + 1)/S times as large as these classical ones.", "The remaining notes are on the crystal's structure and ground state.", "A partly filled 5f shell has several states in r²SCAN, and a calculation can end in one that is up to 0.1 eV per atom above the lowest, with another gap and another ranking of the magnetic orders. In our tests against measurement, r²SCAN bound uranium's fluorides and chlorides too strongly, by 0.06 to 0.24 eV per atom, and most at its highest valences.", "The ground state's moments on uranium are the spins alone, without the orbital moments that spin–orbit coupling brings. The real moments on uranium, and their order, may be quite different, or they may vanish.", "r²SCAN puts the filled 5f levels of uranium too high and the empty ones too low, so the real gap may be much wider than r²SCAN's, as it was by 1.5 to 2 eV in our tests of three dioxides.", "r²SCAN+rVV10 can choose the wrong magnetic order, or give one to a crystal that really has none."], "caution": "Some of these results are doubtful; see the notes after them.", "values": {"curie_temperature_K": null}, "structure": {"cell": {"a": 5.828, "b": 9.322, "c": 7.517, "beta": 106.31}, "sites": [["K", "1a", 0, 0, 0], ["Tl", "2l", 0.5, 0.2286, 0.5], ["U", "1b", 0, 0.5, 0], ["Cl", "2m", 0.5235, 0, 0.2477], ["Cl", "2n", 0.4236, 0.5, 0.199], ["Cl", "4o", 0.067, 0.3017, 0.7856]], "relaxed_in": "r²SCAN+rVV10", "starting_structure": "a calculated one from the Alexandria database"}, "ground_state": {"method": "r²SCAN+rVV10", "program": "dft", "energy_above_hull_meV_per_atom": 65, "magnetic_order": "ferromagnetic", "kind_of_order_is_decided_in_this_method": false}, "notes_on_the_results": {"notes": ["Because of the f moments of U, none of the figures below is given as a value.", "They are fitted to E = −Σ J e·e over pairs of unit vectors, so a positive J favours parallel spins. There are 4 couplings, out to 9.3 Å, which take in those of longer bonds. Of the couplings, 1 is too small to tell from none, and taken as none. The fit misses the energies by 0.00 meV per spin, where those energies span 0.44 meV per spin. The spins are U 1.0 μB, by the orders' net moments. Spin–orbit coupling is left out, and the functional describes the f moments of U badly, so what follows may be far from the truth. One of the orders lies 0.11 meV per spin below the calculated order.", "The chief couplings in meV, each with the first atom's number of such neighbours: U–U +0.15 (2 at 5.83 Å), +0.01 (2 at 7.52 Å), −0.06 (2 at 8.12 Å).", "All of one atom's couplings add up to: U +0.20 meV.", "Cooled in UppASD, the model ends in a spiral or canted state, 0.10 meV per spin below this order. That gain is 50.1% of the cooled state's energy. In that state the U–U pairs at 7.52 Å that are parallel in this order have a mean cosine of −1.00, and the U–U pairs at 8.12 Å that are parallel in this order have a mean cosine of −1.00.", "In a classical Monte Carlo (UppASD) the cooled state orders at 0.58 K, against 1.6 K in mean field. That state isn't the collinear order that was calculated. In one direction its order has next to no stiffness, since its layers or chains are hardly coupled or since couplings cancel, and a lone layer or chain of such spins never quite orders. So the Monte Carlo's figure is only an estimate: the temperature at which the order spreads across the finite sample that was simulated, or across one of its layers. Whether and where the real crystal orders would depend on its anisotropy and on quantum fluctuations, which are left out. The Curie–Weiss temperature is +0.79 K for these classical spins.", "The remaining notes are on the crystal's structure and ground state.", "The crystal's relaxation moved far from the starting structure.", "The crystal's strongest bonds, judged by their lengths, formed layers before its relaxation, and now form a three-dimensional network.", "The magnetic order is undecided, since the lowest states are too close to rank with confidence.", "The gap depends on the order: in r²SCAN+rVV10 and on the same k-points, another state, with opposed spins and no net moment, has a gap that is 0.05 eV wider."]}, "run_times": {"this_property": ["r²SCAN+rVV10 single point, 14 runs (24 atoms, spin-polarised): from 12 s (16 k-points) to 27 s (12 k-points) on 16 vCPUs (Intel Xeon), summing to 4.1 min.", "UppASD, classical Heisenberg Monte Carlo temperature scan with the model's ground state (1 spin and 3 couplings per cell, supercells of some thousands of spins): 35 s on 16 vCPUs (Intel Xeon).", "Together these used 75 vCPU-minutes."]}}